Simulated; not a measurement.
{"formula": "BaSr2Al4", "space_group": "Immm", "property": "relaxed structure and formation energy", "method": {"name": "r²SCAN", "program": "dft", "known_error": "On alloys and other crystals with few anions or none in our tests, it missed measured formation enthalpies by 0.05 eV per atom and volumes by 1.5% on average. Its competing phases and elements may have used any of our builds. Put on one zero, their energies agreed within 0.13 meV per atom in nine of ten, but about one magnetic run in fifty ended in another state."}, "notes": ["A learned potential took the relaxation's first steps, and DFT finished it. No distortion of lower symmetry was looked for, except any that an order of spins or orbitals brings, so the crystal may be unstable against one.", "The hull is built from a list of measured and predicted phases of these elements, in the same method. Most of those were relaxed by a learned potential and then loosely by DFT, which in a few left the potential's cell as it was.", "The states at the Fermi level are averaged over about 0.1 eV.", "A label such as Al1 counts that element's sites, in the structure's order.", "The formation energy is relative to bcc Ba, fcc Sr (ferromagnetic in r²SCAN, unlike the real metal; the moments lower that metal by about 8 meV per Sr atom) and fcc Al.", "Our list of phases has no other structure of this formula, so none was compared."], "structure": {"cell": {"a": 4.57, "b": 5.062, "c": 19.99}, "sites": [["Ba", "2a", 0, 0, 0], ["Sr", "4j", 0.5, 0, 0.1851], ["Al", "4i", 0, 0, 0.4323], ["Al", "4j", 0.5, 0, 0.366]], "relaxed_in": "r²SCAN", "before_relaxation": {"source": "a calculated one from the Alexandria database", "space_group": "Immm", "cell": {"a": 4.553, "b": 5.055, "c": 19.996}, "sites": [["Ba", "2a", 0, 0, 0], ["Sr", "4j", 0.5, 0, 0.1853], ["Al", "4i", 0, 0, 0.4329], ["Al", "4j", 0.5, 0, 0.3651]]}}, "values": {"formation_energy_eV_per_atom": -0.225, "energy_above_hull_meV_per_atom": 64, "cohesive_energy_eV_per_atom": 3.08, "band_gap_eV": 0.0, "states_at_fermi_level_per_eV_per_atom": 0.72, "unenhanced_sommerfeld_coefficient_mJ_per_K2_per_mol_of_atoms": 1.7, "density_g_per_cm3": 3.02, "volume_Å3_per_atom": 33.03, "magnetic_order": "none", "dimensions_of_bonding": 3, "is_polar": false, "nearest_neighbours_Å": {"Al–Al": 2.64, "Sr–Al": 3.45, "Ba–Al": 3.67}, "neighbours": {"Ba": "12 Al (8 at 3.67 and 4 at 3.69 Å) and 4 Sr at 4.35 Å", "Sr": "7 Al (2 at 3.45, 4 at 3.56 and 1 at 3.62 Å), 4 Sr at 4.29 Å and 2 Ba at 4.35 Å", "Al1": "3 Al (2 at 2.64 and 1 at 2.71 Å), 2 Sr at 3.45 Å and 4 Ba at 3.67 Å", "Al2": "2 Al at 2.64 Å (120° apart), 5 Sr (4 at 3.56 and 1 at 3.62 Å) and 2 Ba at 3.69 Å"}, "lowest_mixture_of_other_formulas": [{"formula": "Sr7Al10", "space_group": "R-3m", "share_of_atoms": 0.486, "formation_energy_eV_per_atom": -0.29, "structure_is_by_analogy": true}, {"formula": "Ba4Al5", "space_group": "P6_3/mmc", "share_of_atoms": 0.321, "formation_energy_eV_per_atom": -0.292, "structure_is_from": "the Materials Project"}, {"formula": "Sr4Al5", "space_group": "P6_3/mmc", "share_of_atoms": 0.193, "formation_energy_eV_per_atom": -0.282, "structure_is_by_analogy": true}], "energy_above_that_mixture_meV_per_atom": 64}, "notes_on_the_results": {"notes": ["No moments survive from a start with parallel spins."]}, "run_times": {"relaxation_and_ground_state": ["The learned potential PET-MAD, first guess at the structure, which DFT may not use (7 atoms): 12 s on 4 vCPUs (AMD EPYC).", "r²SCAN single point, 4 runs (7 atoms): from 8 s (200 k-points, light settings) to 27 s (384 k-points) on 4 vCPUs, summing to 62 s.", "r²SCAN relaxation, 2 runs (7 atoms): 8 s (160 k-points, 7 steps) and 8 s (384 k-points, 3 steps) on 16 vCPUs (AMD EPYC).", "r²SCAN single point with band energies (7 atoms, 240 k-points, bands at 220 k-points): 7 s on 16 vCPUs (AMD EPYC).", "Together these used 11 vCPU-minutes."]}}